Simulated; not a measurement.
{"formula": "Y3NiAl3Sn2", "space_group": "P-62m", "property": "Bader charges", "method": {"name": "r²SCAN, with Bader's analysis of the density", "program": "our DFT code", "known_error": "In our tests on over 100 crystals, our DFT code's and VASP's mean charges of an element differed by 0.01 e in the median, and by about 0.3 e at most, in perchlorates, where our DFT code's match a calculation with all the electrons."}, "notes": ["A Bader charge is not an oxidation state: in a salt it's usually smaller, and in an alloy it also counts how the atoms share the space.", "Our own script averages the atoms' charges, and gives any maximum of the density on a bond between two like atoms of a non-metal or metalloid to those atoms.", "Electrons between the atoms, as in an electride, count as an atom's unless the density has a maximum there.", "The values leave out spin–orbit coupling."], "structure": {"cell": {"a": 7.235, "c": 4.267}, "sites": [["Y", "3f", 0.385, 0, 0], ["Ni", "1a", 0, 0, 0], ["Al", "3g", 0.7831, 0, 0.5], ["Sn", "2d", "1/3", "2/3", 0.5]], "relaxed_in": "r²SCAN", "starting_structure": "a calculated one from the Alexandria database"}, "values": {"mean_charges_e": {"Y": 1.56, "Ni": -1.94, "Al": 0.38, "Sn": -1.93}, "mean_basin_volumes_Å3": {"Y": 16.5, "Ni": 23.1, "Al": 16.8, "Sn": 35.1}}, "ground_state": {"method": "r²SCAN", "program": "our DFT code", "energy_above_hull_meV_per_atom": 52, "magnetic_order": "none"}, "run_times": {"this_property": ["Our DFT code, r²SCAN single point with Bader charges (9 atoms, 588 k-points): 31 s on 4 vCPUs (AMD EPYC)."]}}